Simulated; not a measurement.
{"formula": "HfCr2", "space_group": "Fd-3m", "property": "shifts of the vibrations at Γ with pressure", "method": {"name": "harmonic modes at Γ, from force constants by displacements in r²SCAN, in cells with 2% less and more volume, with the shape and atoms relaxed, in the same magnetic order", "program": "The DFT code, with our own scripts for the modes and their slopes", "known_error": "In our only test on a metal, Sb, the slope was nearly twice the measured one, while in 14 insulators without moments, half of 62 measured slopes, all under 10 cm⁻¹ per GPa, were met within 0.4."}, "notes": ["A Grüneisen parameter is −d ln ν/d ln V, and a slope is that times the frequency over the bulk modulus, both at zero pressure and 0 K.", "In our tests, two codes' Grüneisen parameters differed by up to 0.15 for lines above 170 cm⁻¹, and mostly by up to 0.4 for those from 90 to 150, and none under 90 was compared. For a line near 90 cm⁻¹ that pressure softens fast, they were −5.9 and −4.4.", "In our tests on 20 non-magnetic metals in r²SCAN, 1.5 times the k-points along each axis changed the highest line's Grüneisen parameter by 3% or less in 18, and by 10 and 14% in the other two.", "The magnetic order lowers the symmetry, and so splits some lines. Their means are given.", "The k-points can move a metal's low modes far: in our tests a denser mesh raised one by half in one metal, and made a large imaginary one real in another.", "The values leave out spin–orbit coupling.", "The remaining notes are on the crystal's structure and ground state.", "r²SCAN puts the magnetic metals Cr, Fe and Co too low in energy beside many of their compounds, so one that has been made can seem unstable, most of all where that element is among its competing phases.", "r²SCAN can give a metal moments that are too large, or that the real one lacks, and can choose the wrong order."], "caution": "Some of these results are doubtful; see the notes after them.", "values": {"highest_mode_slope_cm-1_per_GPa": 7.0, "highest_mode_gruneisen_parameter": 1.31, "least_gruneisen_parameter_of_modes_from_50_cm-1": 1.31, "modes": [{"frequency_cm-1": 138, "symmetry": "T2g", "allowed_in": "Raman", "gruneisen_parameter": 2.3, "slope_cm-1_per_GPa": 5.1, "kinetic_energy_and_motion": "Hf 100%"}, {"frequency_cm-1": 156, "symmetry": "T1u", "allowed_in": "infrared", "gruneisen_parameter": 1.7, "slope_cm-1_per_GPa": 4.2, "kinetic_energy_and_motion": "Cr 66%, Hf 34%"}, {"frequency_cm-1": 221, "symmetry": "T2u", "allowed_in": "neither Raman nor infrared", "gruneisen_parameter": 2.49, "slope_cm-1_per_GPa": 8.9, "kinetic_energy_and_motion": "Cr 100%"}, {"frequency_cm-1": 224, "symmetry": "Eu", "allowed_in": "neither Raman nor infrared", "gruneisen_parameter": 1.8, "slope_cm-1_per_GPa": 6.5, "kinetic_energy_and_motion": "Cr 100%"}, {"frequency_cm-1": 265, "symmetry": "T1u", "allowed_in": "infrared", "gruneisen_parameter": 1.33, "slope_cm-1_per_GPa": 5.7, "kinetic_energy_and_motion": "Cr 97%"}, {"frequency_cm-1": 331, "symmetry": "A2u", "allowed_in": "neither Raman nor infrared", "gruneisen_parameter": 1.31, "slope_cm-1_per_GPa": 7.0, "kinetic_energy_and_motion": "Cr 100%"}], "bulk_modulus_GPa": 62}, "structure": {"origin_choice": 2, "cell": {"a": 7.223}, "sites": [["Hf", "8a", 0.125, 0.125, 0.125], ["Cr", "16d", 0.5, 0.5, 0.5]], "relaxed_in": "r²SCAN", "starting_structure": "a calculated one from the Materials Project"}, "ground_state": {"method": "r²SCAN", "program": "dft", "energy_above_hull_meV_per_atom": 85, "magnetic_order": "antiferromagnetic"}, "notes_on_the_results": {"notes": ["If it's really a metal, free electrons largely hide the infrared lines.", "A separate calculation of its harmonic spectrum, by frozen waves, found no imaginary mode at its own wavevectors.", "The remaining notes are on the crystal's structure and ground state.", "In its magnetic order, a distortion strains the crystal by up to 2.7% and shifts atoms by up to 0.03 Å, which is averaged out in the structure that is given."]}, "run_times": {"this_property": ["r²SCAN relaxation in a fixed cell, 7 runs (12 atoms, 490 k-points, spin-polarised): from 36 s (1 step) to 73 s (3 steps) on 16 vCPUs, summing to 5.7 min.", "r²SCAN finite-difference Γ-point phonons with their ground state, 3 runs (12 atoms, 490 k-points, spin-polarised): 21 to 28 min each on 16 vCPUs (AMD EPYC), summing to 72 min.", "Together these used 21 vCPU-hours."]}}